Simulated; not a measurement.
{"formula": "LaAuOSe", "space_group": "Cmme", "property": "electric field gradients and quadrupole couplings", "method": {"name": "r²SCAN", "program": "dft", "known_error": "These runs use's own PAW data, which differ from the ground state's."}, "notes": ["The gradients are for atoms at rest. Vzz is the tensor's principal value of largest size. A coupling is the size of eQVzz/h, for the isotope's tabulated quadrupole moment Q (Stone, IAEA, INDC(NDS)-0833, 2021).", "Spin–orbit coupling is left out, which can move the gradients at and beside Au. In our tests it moved some heavy elements' by next to nothing, and Bi's in Bi₂Se₃ by over half.", "The remaining notes are on the crystal's structure and ground state.", "In our tests on compounds of Rh, Ir, Pd, Pt or Au with oxygen or a halogen, the gap in r²SCAN was typically 30 to 50% narrower than HSE06's, which may itself be too wide."], "structure": {"cell": {"a": 5.89, "b": 5.915, "c": 9.538}, "sites": [["La", "4g", 0, 0.25, 0.3747], ["Au", "4e", 0.25, 0.25, 0], ["O", "4b", 0.25, 0, 0.5], ["Se", "4g", 0, 0.25, 0.7895]], "relaxed_in": "r²SCAN", "starting_structure": "a calculated one from the Open Quantum Materials Database"}, "values": {"sites": {"La": {"Vzz_1e21_V_per_m2": 10.8, "asymmetry": 0.52, "isotope": "139La", "quadrupole_coupling_size_MHz": 53.6, "highest_NQR_line_MHz": 11.2}, "Au": {"Vzz_1e21_V_per_m2": -30.3, "asymmetry": 0.56, "Vzz_axis": "towards a neighbouring Se", "isotope": "197Au", "quadrupole_coupling_size_MHz": 401, "highest_NQR_line_MHz": 211}, "O": {"Vzz_1e21_V_per_m2": 0.32, "asymmetry": 0.6, "isotope": "17O", "quadrupole_coupling_size_MHz": 0.195, "highest_NQR_line_MHz": 0.055}, "Se": {"Vzz_1e21_V_per_m2": -24.0, "asymmetry": 0.61}}}, "ground_state": {"method": "r²SCAN", "program": "dft", "energy_above_hull_meV_per_atom": 0, "magnetic_order": "none"}, "notes_on_the_results": {"notes": ["By Löwdin's projections in the DFT code, Au's d orbitals hold 9.73 electrons, and dxy + dx²−y² − (dxz + dyz)/2 − dz² is +0.16, with z along the axis of Vzz. These counts move charge from anions to cations, so they compare only between sites with like neighbours, and to about 0.03 electron. A positive imbalance makes Vzz more positive, but uneven p orbitals, which aren't counted, often outweigh it.", "The gradient at Au is less sure than the known error says. Those of linear gold(I) were 11 to 38% too small, and those of square-planar gold(III) up to 1.9 mm/s off, most of all where the measured one is near zero."]}, "run_times": {"this_property": ["r²SCAN single point with electric field gradients (8 atoms, 256 k-points): 19 s on 4 vCPUs (Intel Xeon).", "r²SCAN single point (8 atoms, 256 k-points): 22 s on 4 vCPUs (AMD EPYC).", "Together these used 2.7 vCPU-minutes."]}}